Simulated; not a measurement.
{"formula": "Y2Ir3Cu", "space_group": "R-3m", "property": "plasma frequency and Fermi velocity", "method": {"name": "r²SCAN", "program": "The DFT code and BoltzTraP2 26.3.1", "known_error": "In our tests on 28 metals, its plasma frequencies missed the measured ones by 13% in the median and were mostly too high, most of all in the magnets Fe and FeSn, at 1.7 and 2.6 times the measured."}, "notes": ["BoltzTraP2 interpolated the bands from 231 irreducible k-points. The sums over the Fermi surface are at 300 K, without spin–orbit coupling. The plasma frequency is Drude's, unscreened. All electrons are taken to have one mean free path λ, which isn't calculated. Correlations that make electrons heavier are left out."], "structure": {"cell": {"a": 5.405, "c": 12.353}, "sites": [["Y", "6c", 0, 0, 0.3741], ["Ir", "9d", 0.5, 0, 0.5], ["Cu", "3a", 0, 0, 0]], "relaxed_in": "r²SCAN", "starting_structure": "a calculated one from the Alexandria database"}, "values": {"plasma_frequency_eV": 3.97, "rms_fermi_velocity_1e5_m_per_s": 3.86, "resistivity_times_mean_free_path_1e-16_ohm_m2": 12.6, "lowest_plasma_frequency_eV": 3.96, "highest_plasma_frequency_eV": 4.0, "resistivity_times_mean_free_path_along_best_axis_1e-16_ohm_m2": 12.5, "resistivity_times_mean_free_path_along_worst_axis_1e-16_ohm_m2": 12.9}, "ground_state": {"method": "r²SCAN", "program": "dft", "energy_above_hull_meV_per_atom": 18, "magnetic_order": "none"}, "notes_on_the_results": {"notes": ["The plasma frequency is 3.96 eV in the ab plane and 4.00 along c, with a root mean square of 3.97. On their own k-mesh, these sums have 0.70 states per eV and atom at the Fermi level.", "The resistivity times λ is 12.5 × 10⁻¹⁶ Ω m² in the ab plane and 12.9 along c, with a harmonic mean of 12.6."]}, "run_times": {"this_property": ["r²SCAN single point with band energies, 2 runs (6 atoms, 484 k-points): 11 s (bands at 85 k-points) and 14 s (bands at 231 k-points) on 4 vCPUs (AMD EPYC).", "r²SCAN single point with band energies (6 atoms, 484 k-points, bands at 320 k-points): 12 s on 16 vCPUs (AMD EPYC).", "BoltzTraP2, band interpolation and Boltzmann transport, 2 runs (6 atoms, 7 bands): 3 s (85 irreducible k-points) and 3 s (231 irreducible k-points) on 4 vCPUs (AMD EPYC).", "Together these used 5.3 vCPU-minutes."]}}